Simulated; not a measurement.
{"subject": "a clean grain boundary", "material": "Ag (fcc)", "boundary": "Σ3 (110) twist boundary", "method": "Plane-wave PAW DFT in our DFT code, at 0 K, without vibrations or spin–orbit coupling. The cell is a periodic bicrystal of 56 atoms, with two equivalent boundaries about 14 Å apart. r²SCAN relaxed its atoms (to 0.01 eV/Å, from a shaken start in place of the program's test for saddles) and its third vector, with the other two held at r²SCAN's bulk lattice. The boundary's energy is the bicrystal's excess over the perfect crystal, on the same k-points in the plane. The work of separation is the energy to part one boundary into two faces in the same repeat, so it has no plastic work and no larger reconstruction. The faces are as the cut leaves them, and may keep part of the boundary. r²SCAN relaxed the faces on a coarser mesh, and their energy is on the bicrystal's. The values in PBEsol and RPBE are single points on r²SCAN's structures, scaled evenly to each method's own bulk volume. The bicrystal's mesh has 96 k-points, a Gaussian smearing of 0.15 eV is extrapolated to none, and the smooth cutoff's middle is 450 eV in r²SCAN, 450 eV in PBEsol and 450 eV in RPBE. The search for lower electronic states was on for these energies.", "search": "Potentials only proposed the structures. 1,506 trials, many with annealing, varied the grains' slide and the boundary's number of atoms, in repeats of up to 2 coincidence cells. Most ran on the learned potential NEP89, and the learned potential PET-MAD ranked the best. The first two searches, which were independent, ended on the same energy. r²SCAN relaxed 6 candidates, and this is the lowest that ended soundly, or the simplest within 0.003 J/m² plus 0.7% of it. The cut is the weakest that the potential found among 36 flat and wavy ones, with the two weakest compared in r²SCAN.", "lab_check": "This sort missed its lab check, of clean boundaries in metals. The median of three of our higher-energy boundaries stood for a polycrystal. The energies were measured hot, and ours are at 0 K. Works of separation are unchecked.", "our_tests": "These are of samples from all our crystals. Of 62 boundaries searched again, about three times as long and from other seeds, 4 fell by 3 to 5% in energy and no other by over 1%. In 30, grains 1.7 times as thick changed the energy by 1.3% on average (at most 6.5%), and the excess volume by 0.03 Å (10% of its mean). Relaxing 13 again, with no symmetry and the program's own tolerances and test for saddles, left 12 within 0.5%, while one grain of the other transformed. On six, VASP's r²SCAN was within 3% of our DFT code's in the work of separation, and in the energy within 4%, or 0.003 J/m² for a twin of 0.02.", "doubts": ["Some of these results are doubtful; see the notes after them."], "geometry": {"disorientation_deg": 60.0, "lower_grain's_directions": {"x": "[1-12]", "y": "[1-1-1]"}, "r²SCAN_lattice_constants_A": [4.105, 4.105, 4.105], "in_series": ["twist on (110), at 70.5° (the twist angle)"]}, "boundary_energy_J_m2": {"r²SCAN": 0.451, "PBEsol": 0.561, "RPBE": 0.352}, "work_of_separation_J_m2": {"r²SCAN": 1.8, "PBEsol": 1.94, "RPBE": 1.05}, "agreement": "The methods agree on the sign of the boundary's energy, and span 46% of r²SCAN's value. The methods agree on the sign of the work of separation, and span 49% of r²SCAN's value.", "r²SCAN_plain_faces": {"about": "r²SCAN relaxed the perfect crystal's slab, 14 Å thick or more and in its smallest repeat, at the flat cut on this plane that the potential found weakest. Where the grains' planes differ, it's the mean of their two slabs. The work to those faces is the work of that cleaving less the boundary's energy.", "work_of_cleaving_the_perfect_crystal_J_m2": 2.13, "work_of_separation_to_those_faces_J_m2": 1.68}, "r²SCAN_form": {"about": "A bond joins atoms within 3.5 Å. An atom is disturbed if its nearest shells, of twelve or more atoms, lie, as a root mean square, over a tenth of the shortest bond from their places in either grain. A hole's radius is the distance from its middle to the nearest nucleus. Counts are for one boundary.", "excess_volume_A3_per_A2": 0.37, "repeat_in_coincidence_cells": 1, "repeat's_area_A2": 35.7, "the_boundary's_plane_is": "no mirror or glide plane", "disturbed_atoms_per_nm2": 33.6, "net_bonds_missing_per_nm2": 22.4, "bonds_cut_in_separation_per_nm2": 39.2, "shortest_distances_A": {"bicrystal": {"Ag–Ag": 2.74}, "bulk": {"Ag–Ag": 2.9}}, "roomiest_hole's_radius_A": {"bicrystal": 2.22, "bulk": 2.05}}, "r²SCAN_sites": {"about": "The 4 most disturbed of the boundary's unlike sites, and then the bulk's.", "columns": ["element", "height_over_the_boundary_A", "in_each_repeat", "bonds", "shortest_bond_A", "mean_bond_A", "voronoi_volume_A3", "bader_charge_e"], "rows": [["Ag", 0.47, 4, 10, 2.74, 2.9, 19.1, 0.0], ["Ag", 1.72, 2, 11, 2.88, 2.94, 18.9, 0.01], ["Ag", 1.97, 4, 11, 2.74, 2.87, 17.3, -0.02], ["Ag", 3.25, 2, 11, 2.84, 2.91, 18.6, 0.01], ["Ag", "bulk", null, 12, 2.9, 2.9, 17.3, 0.0]]}, "r²SCAN_other_forms": [{"repeat_in_coincidence_cells": 2, "boundary_energy_J_m2": 0.452, "excess_volume_A3_per_A2": 0.36}, {"repeat_in_coincidence_cells": 1, "boundary_energy_J_m2": 0.475, "excess_volume_A3_per_A2": 0.23}], "r²SCAN_structure": {"about": "The relaxed bicrystal, in Cartesian Å. One boundary lies at z = 13.92, and the other at about 1.", "cell": [[5.028, 0.0, 0.0], [0.0, 7.11, 0.0], [-1.744, -0.038, 27.833]], "atoms": ["Ag 0.78 3.53 0.99", "Ag 2.59 1.28 0.99", "Ag 0.07 7.04 1.91", "Ag 3.28 4.79 1.94", "Ag 4.20 2.37 3.17", "Ag 2.54 7.09 3.41", "Ag 0.81 4.76 3.43", "Ag 1.68 2.37 4.70", "Ag 0.00 0.03 4.80", "Ag 3.35 4.71 4.82", "Ag 4.19 2.37 6.18", "Ag 2.51 0.00 6.25", "Ag 0.84 4.74 6.28", "Ag 1.67 2.37 7.65", "Ag 0.00 0.00 7.69", "Ag 3.36 4.74 7.72", "Ag 4.19 2.37 9.09", "Ag 2.51 0.00 9.12", "Ag 0.84 4.74 9.19", "Ag 1.68 2.40 10.56", "Ag 0.00 7.08 10.58", "Ag 3.34 4.74 10.68", "Ag 4.21 2.35 11.94", "Ag 2.49 0.02 11.97", "Ag 0.82 4.74 12.20", "Ag 1.74 2.32 13.43", "Ag -0.07 0.07 13.46", "Ag 2.44 5.83 14.39", "Ag -0.78 3.58 14.39", "Ag 3.32 1.16 15.64", "Ag -0.05 5.88 15.88", "Ag 1.68 3.55 15.88", "Ag 0.81 1.16 17.16", "Ag -0.86 3.50 17.27", "Ag 2.49 5.93 17.27", "Ag 3.32 1.16 18.65", "Ag 1.64 3.53 18.72", "Ag -0.02 5.91 18.73", "Ag 0.80 1.16 20.13", "Ag -0.88 3.53 20.16", "Ag 2.49 5.91 20.17", "Ag 3.31 1.16 21.58", "Ag 1.64 3.54 21.60", "Ag -0.03 5.91 21.63", "Ag 0.79 1.16 23.04", "Ag -0.87 3.54 23.05", "Ag 2.48 5.91 23.08", "Ag 3.31 1.17 24.48", "Ag 1.64 3.54 24.49", "Ag -0.04 5.91 24.56", "Ag 0.79 1.14 25.94", "Ag -0.88 3.57 25.94", "Ag 2.48 5.91 26.04", "Ag 1.60 3.52 27.32", "Ag -1.70 1.19 27.33", "Ag -0.04 5.91 27.57"]}, "notes_on_the_results": {"doubts": ["Few or none of the search's random starts led straight to this form, so a lower one may well exist.", "A lower candidate was set aside, since its grains had distorted to their middles or its relaxation hadn't ended.", "With all its atoms free, the cleaved cell's thin grains or its second boundary changed, and r²SCAN's work of separation was 1.32 J/m². So the half of it around that boundary was held, which can leave the work a few per cent high."]}, "run_times": ["search for the boundary's low forms, on the learned potential NEP89 (in LAMMPS) and the learned potential PET-MAD, 2 runs: 461 to 806 s each on 16 vCPUs (AMD EPYC, Intel Xeon).", "r²SCAN relaxation of the bulk, in our DFT code (1 atoms): 17 s on 16 vCPUs (AMD EPYC).", "r²SCAN relaxation of one form of the boundary, with single points of it and of the perfect crystal, in our DFT code, 6 runs (56 to 112 atoms): 364 to 1,293 s each on 16 vCPUs (Intel Xeon).", "r²SCAN single points of the bicrystal and the perfect crystal, in our DFT code, 2 runs (56 to 59 atoms): 394 to 938 s each on 16 vCPUs (AMD EPYC, Intel Xeon).", "search for the weakest cut, on the learned potential PET-MAD, 2 runs (56 atoms): 93 to 113 s each on 16 vCPUs (AMD EPYC).", "r²SCAN relaxation and single point of the cleaved cell, in our DFT code, 3 runs (56 atoms): 538 to 946 s each on 16 vCPUs (AMD EPYC, Intel Xeon).", "PBEsol relaxation of the bulk, in our DFT code (1 atoms): 20 s on 16 vCPUs (AMD EPYC).", "PBEsol single points of the bicrystal and the perfect crystal, in our DFT code (56 atoms): 610 s on 16 vCPUs (Intel Xeon).", "PBEsol single point of the cleaved cell, in our DFT code (56 atoms): 253 s on 16 vCPUs (AMD EPYC).", "RPBE relaxation of the bulk, in our DFT code (1 atoms): 13 s on 16 vCPUs (AMD EPYC).", "RPBE single points of the bicrystal and the perfect crystal, in our DFT code (56 atoms): 752 s on 16 vCPUs (Intel Xeon).", "RPBE single point of the cleaved cell, in our DFT code (56 atoms): 208 s on 16 vCPUs (AMD EPYC).", "r²SCAN single points of the bicrystal and the perfect crystal, in our DFT code (112 atoms): 1,919 s on 32 vCPUs (Intel Xeon).", "search for the perfect crystal's weakest flat cut, on the learned potential PET-MAD (10 atoms): 19 s on 8 vCPUs (AMD EPYC).", "r²SCAN relaxation and single point of the cleaved cell, in our DFT code (10 atoms): 192 s on 8 vCPUs (Intel Xeon)."]}